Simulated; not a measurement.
{"formula": "AgIn(SO4)2", "space_group": "R-3", "property": "elastic stiffness", "method": {"name": "r²SCAN, from the stresses under strains of about 1% with the atoms relaxed, at 0 K", "program": "dft", "known_error": "In our tests of r²SCAN on semiconductors and insulators without moments, the bulk modulus was typically 6% from the measured one (167 crystals), and the shear modulus 4%, mostly too high (57)."}, "notes": ["The constants are the independent ones, in Voigt's notation, with x along a and y in the plane of a and b.", "The first three moduli are a polycrystal's, as Hill's means of Reuss's and Voigt's bounds, and they give the sound speeds and the Debye temperature. The hydrostatic bulk modulus is a single crystal's, in the limit of zero pressure. The minimum conductivity is Cahill's estimate of what vibrations alone would carry in the same solid fully disordered, at high temperature, and isn't the crystal's.", "An elastically stable crystal can still have unstable vibrations.", "The remaining notes are on the crystal's structure and ground state.", "r²SCAN puts Cu's and Ag's filled d levels too high, so such a compound's gap is typically 0.8 to 1.5 eV too narrow, and can close."], "structure": {"cell": {"a": 4.848, "c": 21.755}, "sites": [["Ag", "3a", 0, 0, 0], ["In", "3b", 0, 0, 0.5], ["S", "6c", 0, 0, 0.2496], ["O", "6c", 0, 0, 0.3162], ["O", "18f", 0.0045, 0.291, 0.2258]], "relaxed_in": "r²SCAN", "starting_structure": "a calculated one from the Alexandria database"}, "values": {"bulk_modulus_GPa": 44.8, "shear_modulus_GPa": 24.4, "young_modulus_GPa": 61.9, "poisson_ratio": 0.27, "elastically_stable": true, "elastic_constants_GPa": {"C11": 95.4, "C12": 42.9, "C13": 30.4, "C33": 44.0, "C44": 29.1, "C14": 2.2, "C15": 1.5}, "density_g_per_cm3": 4.67, "hydrostatic_bulk_modulus_GPa": 40.5, "bulk_modulus_bounds_GPa": [40.5, 49.1], "shear_modulus_bounds_GPa": [23.1, 25.6], "universal_anisotropy_index": 0.75, "bulk_over_shear_modulus": 1.84, "young_moduli_along_x_y_z_GPa": [67.5, 67.5, 30.6], "linear_compressibilities_along_x_y_z_per_TPa": [3.21, 3.21, 18.3], "longitudinal_sound_speed_km_per_s": 4.07, "transverse_sound_speed_km_per_s": 2.29, "mean_sound_speed_km_per_s": 2.54, "debye_temperature_K": 328, "minimum_lattice_thermal_conductivity_W_per_m_K": 0.9}, "ground_state": {"method": "r²SCAN", "program": "dft", "energy_above_hull_meV_per_atom": 14, "magnetic_order": "none"}, "run_times": {"this_property": ["r²SCAN relaxation in a fixed cell for the elastic constants, 5 runs (12 atoms, 196 k-points): from 6 s (1 step) to 19 s (6 steps) on 16 vCPUs (AMD EPYC), summing to 66 s."]}}